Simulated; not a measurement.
{"material": "amorphous Zr₀.₆Ti₀.₄O₁.₂₂N₀.₅₂ on GaN", "family": "amorphous insulators on GaN and silicon carbide", "design": {"channel": "GaN", "host": "Zr", "guest": "Ti", "share": 0.4, "nitrogen": 0.3}, "what": "one periodic stack of amorphous Zr₀.₆Ti₀.₄O₁.₂₂N₀.₅₂ and GaN(0001), with two interfaces", "formula": "Ga120Ti16Zr24H18N144O53", "method": "Quenched from the melt with the learned potential PET-MAD, and partly relaxed in r²SCAN with the channel's inner planes held. The barriers use this stack's line-up, HSE06 edges for the channel, and dielectric-dependent PBE0 edges for the vibrating glass. The channel is two mirrored halves, whose backs are capped with hydrogen and face each other across a gap.", "check_against_measurements": {"summary": "Barriers for holes were compared with 18 photoemission values from three groups, mostly of simple oxides on GaN. A change of insulator within one group's values was 0.63 eV off, against 1.03 eV for predicting no change, but among the metal oxides alone it was hardly better than predicting no change. Barriers for electrons failed the same check (1.6 eV off, no better than no change), and oxynitrides, the interface's own dipole and the other properties are unchecked.", "properties": {"barrier for holes": {"bar": "missed, with an error in a change of 0.63 eV, where 0.5 was allowed and predicting no change gives 1.03", "least_change_taken_as_resolved": "0.65 eV"}}, "failed": {"barrier for electrons": "an error in a change of 1.63 eV, against a bar of 0.50 and 1.60 for predicting no change"}}, "known_limit": "Against 12 measured cases on GaN and SiC, ten of this method's conduction edges were within about 0.8 eV, as often high as low. MgO's was about 3 eV too low, and that of an oxide of Al and Ti 1.5 eV too high. So a change in the barrier for electrons between insulators was no better than predicting none.", "caveats": ["By our own rule, a cell is partly crystallised if its cations' strongest Bragg peak is over half a perfect crystal's. Glassy ones have 0.15 to 0.4 of it, and some lie between.", "The hybrid's gaps of these glasses can miss those of real films by about 2 eV either way. Silica's is 9.9 eV against a measured 8.9 (Afanas'ev and Stesmans, 2000), and MgO's barriers on GaN are 2.3 eV for holes and 0.1 for electrons, against a measured 1.2 and 2.8 (Supardan and colleagues, 2019)."], "against_photoemission": "This very pair wasn't compared. In the check's ZrO₂ on GaN, the insulator's conduction edge over the channel's valence edge is 0.32 eV below one group's measured value, and the barrier for holes is 0.75 eV above one group's measured value. Nitrogen moves the valence edge, and this design may miss by another amount.", "quench_ps": 13.8, "partly_crystallised": false, "strongest_bragg_peak_of_the_cations": 0.295, "barriers_ev": {"electrons": 0.534, "holes": -0.102}, "r2scan_gap_at_one_k_point_ev": 1.704, "largest_force_left_ev_angstrom": 0.136, "structure_from_learned_potential": {"lattice_angstrom": [[9.567, 5.524, 0.0], [-9.567, 5.524, 0.0], [0.0, 0.0, 44.676]], "sites_fractional": [["Ga", 0.0026, 0.5079, 0.6284], ["Ga", 0.1717, 0.8422, 0.6281], ["Ga", 0.9998, 0.005, 0.6292], ["Ga", 0.1695, 0.3385, 0.6284], ["Ga", 0.335, 0.6762, 0.6306], ["Ga", 0.3373, 0.1761, 0.6281], ["Ga", 0.5048, 0.5091, 0.6266], ["Ga", 0.6687, 0.8367, 0.6273], ["Ga", 0.5052, 0.0073, 0.6253], ["Ga", 0.6748, 0.3441, 0.6276], ["Ga", 0.8376, 0.6732, 0.6286], ["Ga", 0.842, 0.1738, 0.6253], ["N", 0.1705, 0.6748, 0.6144], ["N", 0.3381, 0.0093, 0.6135], ["N", 0.1674, 0.1719, 0.6139], ["N", 0.3346, 0.5078, 0.6146], ["N", 0.5018, 0.8373, 0.6138], ["N", 0.5056, 0.3411, 0.6141], ["N", 0.6708, 0.6719, 0.613], ["N", 0.8341, 0.0028, 0.6133], ["N", 0.6731, 0.1749, 0.6133], ["N", 0.8389, 0.5083, 0.613], ["N", 0.005, 0.841, 0.614], ["N", 0.0074, 0.3433, 0.6135], ["Ga", 0.1674, 0.6679, 0.5704], ["Ga", 0.3332, 0.0011, 0.5697], ["Ga", 0.1663, 0.167, 0.5701], ["Ga", 0.333, 0.5011, 0.5704], ["Ga", 0.4998, 0.8328, 0.5699], ["Ga", 0.5009, 0.3342, 0.57], ["Ga", 0.6677, 0.6673, 0.5696], ["Ga", 0.8336, 0.9997, 0.5696], ["Ga", 0.6677, 0.1681, 0.5695], ["Ga", 0.8343, 0.5013, 0.5698], ["Ga", 0.0006, 0.8342, 0.5703], ["Ga", 0.0018, 0.3354, 0.5697], ["N", 0.0, 0.5, 0.5556], ["N", 0.1667, 0.8333, 0.5556], ["N", 0.0, 0.0, 0.5556], ["N", 0.1667, 0.3333, 0.5556], ["N", 0.3333, 0.6667, 0.5556], ["N", 0.3333, 0.1667, 0.5556], ["N", 0.5, 0.5, 0.5556], ["N", 0.6667, 0.8333, 0.5556], ["N", 0.5, 0.0, 0.5556], ["N", 0.6667, 0.3333, 0.5556], ["N", 0.8333, 0.6667, 0.5556], ["N", 0.8333, 0.1667, 0.5556], ["Ga", 0.0, 0.5, 0.5118], ["Ga", 0.1667, 0.8333, 0.5118], ["Ga", 0.0, 0.0, 0.5118], ["Ga", 0.1667, 0.3333, 0.5118], ["Ga", 0.3333, 0.6667, 0.5118], ["Ga", 0.3333, 0.1667, 0.5118], ["Ga", 0.5, 0.5, 0.5118], ["Ga", 0.6667, 0.8333, 0.5118], ["Ga", 0.5, 0.0, 0.5118], ["Ga", 0.6667, 0.3333, 0.5118], ["Ga", 0.8333, 0.6667, 0.5118], ["Ga", 0.8333, 0.1667, 0.5118], ["N", 0.1667, 0.6667, 0.4974], ["N", 0.3333, 1.0, 0.4974], ["N", 0.1667, 0.1667, 0.4974], ["N", 0.3333, 0.5, 0.4974], ["N", 0.5, 0.8333, 0.4974], ["N", 0.5, 0.3333, 0.4974], ["N", 0.6667, 0.6667, 0.4974], ["N", 0.8333, 1.0, 0.4974], ["N", 0.6667, 0.1667, 0.4974], ["N", 0.8333, 0.5, 0.4974], ["N", 0.0, 0.8333, 0.4974], ["N", 1.0, 0.3333, 0.4974], ["Ga", 0.1667, 0.6667, 0.4536], ["Ga", 0.3333, 1.0, 0.4536], ["Ga", 0.1667, 0.1667, 0.4536], ["Ga", 0.3333, 0.5, 0.4536], ["Ga", 0.5, 0.8333, 0.4536], ["Ga", 0.5, 0.3333, 0.4536], ["Ga", 0.6667, 0.6667, 0.4536], ["Ga", 0.8333, 1.0, 0.4536], ["Ga", 0.6667, 0.1667, 0.4536], ["Ga", 0.8333, 0.5, 0.4536], ["Ga", 0.0, 0.8333, 0.4536], ["Ga", 1.0, 0.3333, 0.4536], ["N", 0.0, 0.5, 0.4393], ["N", 0.1667, 0.8333, 0.4393], ["N", 0.0, 0.0, 0.4393], ["N", 0.1667, 0.3333, 0.4393], ["N", 0.3333, 0.6667, 0.4393], ["N", 0.3333, 0.1667, 0.4393], ["N", 0.5, 0.5, 0.4393], ["N", 0.6667, 0.8333, 0.4393], ["N", 0.5, 0.0, 0.4393], ["N", 0.6667, 0.3333, 0.4393], ["N", 0.8333, 0.6667, 0.4393], ["N", 0.8333, 0.1667, 0.4393], ["Ga", 0.0, 0.5, 0.3955], ["Ga", 0.1667, 0.8333, 0.3955], ["Ga", 0.0, 0.0, 0.3955], ["Ga", 0.1667, 0.3333, 0.3955], ["Ga", 0.3333, 0.6667, 0.3955], ["Ga", 0.3333, 0.1667, 0.3955], ["Ga", 0.5, 0.5, 0.3955], ["Ga", 0.6667, 0.8333, 0.3955], ["Ga", 0.5, 0.0, 0.3955], ["Ga", 0.6667, 0.3333, 0.3955], ["Ga", 0.8333, 0.6667, 0.3955], ["Ga", 0.8333, 0.1667, 0.3955], ["N", 0.1667, 0.6667, 0.3812], ["N", 0.3333, 1.0, 0.3812], ["N", 0.1667, 0.1667, 0.3812], ["N", 0.3333, 0.5, 0.3812], ["N", 0.5, 0.8333, 0.3812], ["N", 0.5, 0.3333, 0.3812], ["N", 0.6667, 0.6667, 0.3812], ["N", 0.8333, 1.0, 0.3812], ["N", 0.6667, 0.1667, 0.3812], ["N", 0.8333, 0.5, 0.3812], ["N", 0.0, 0.8333, 0.3812], ["N", 1.0, 0.3333, 0.3812], ["H", 0.3333, 1.0, 0.3583], ["H", 0.1667, 0.1667, 0.3583], ["H", 0.3333, 0.5, 0.3583], ["H", 0.5, 0.8333, 0.3583], ["H", 0.6667, 0.6667, 0.3583], ["H", 0.6667, 0.1667, 0.3583], ["H", 0.8333, 0.5, 0.3583], ["H", 0.0, 0.8333, 0.3583], ["H", 1.0, 0.3333, 0.3583], ["Ga", 0.9956, 0.493, 0.9972], ["Ga", 0.1541, 0.8239, 0.0018], ["Ga", 0.9951, 0.9907, 0.0009], ["Ga", 0.1627, 0.329, 0.0018], ["Ga", 0.3275, 0.6575, 0.9983], ["Ga", 0.3303, 0.1614, 0.0074], ["Ga", 0.4949, 0.4966, 0.0001], ["Ga", 0.6621, 0.8278, 0.998], ["Ga", 0.4964, 0.9932, 0.9982], ["Ga", 0.6655, 0.3247, 0.9972], ["Ga", 0.8241, 0.6539, 1.0], ["Ga", 0.8259, 0.1625, 0.0015], ["N", 0.1616, 0.6601, 0.0139], ["N", 0.3279, 0.9922, 0.0141], ["N", 0.1621, 0.1591, 0.0148], ["N", 0.3292, 0.4955, 0.0154], ["N", 0.4951, 0.8275, 0.0133], ["N", 0.4999, 0.3291, 0.0127], ["N", 0.6628, 0.6627, 0.0142], ["N", 0.8294, 0.9948, 0.0138], ["N", 0.6573, 0.1594, 0.0145], ["N", 0.828, 0.4892, 0.0141], ["N", 0.9895, 0.8233, 0.0151], ["N", 0.994, 0.3277, 0.0147], ["Ga", 0.1659, 0.6645, 0.0576], ["Ga", 0.3334, 0.9973, 0.0588], ["Ga", 0.1646, 0.166, 0.0592], ["Ga", 0.3332, 0.5005, 0.0584], ["Ga", 0.4996, 0.8323, 0.0573], ["Ga", 0.5028, 0.3352, 0.0583], ["Ga", 0.6669, 0.6672, 0.0577], ["Ga", 0.8321, 0.9989, 0.0578], ["Ga", 0.6653, 0.1662, 0.058], ["Ga", 0.8333, 0.4984, 0.0575], ["Ga", 0.9981, 0.8316, 0.0586], ["Ga", 0.9988, 0.3335, 0.0581], ["N", 0.0, 0.5, 0.0725], ["N", 0.1667, 0.8333, 0.0725], ["N", 0.0, 0.0, 0.0725], ["N", 0.1667, 0.3333, 0.0725], ["N", 0.3333, 0.6667, 0.0725], ["N", 0.3333, 0.1667, 0.0725], ["N", 0.5, 0.5, 0.0725], ["N", 0.6667, 0.8333, 0.0725], ["N", 0.5, 0.0, 0.0725], ["N", 0.6667, 0.3333, 0.0725], ["N", 0.8333, 0.6667, 0.0725], ["N", 0.8333, 0.1667, 0.0725], ["Ga", 0.0, 0.5, 0.1163], ["Ga", 0.1667, 0.8333, 0.1163], ["Ga", 0.0, 0.0, 0.1163], ["Ga", 0.1667, 0.3333, 0.1163], ["Ga", 0.3333, 0.6667, 0.1163], ["Ga", 0.3333, 0.1667, 0.1163], ["Ga", 0.5, 0.5, 0.1163], ["Ga", 0.6667, 0.8333, 0.1163], ["Ga", 0.5, 0.0, 0.1163], ["Ga", 0.6667, 0.3333, 0.1163], ["Ga", 0.8333, 0.6667, 0.1163], ["Ga", 0.8333, 0.1667, 0.1163], ["N", 0.1667, 0.6667, 0.1306], ["N", 0.3333, 1.0, 0.1306], ["N", 0.1667, 0.1667, 0.1306], ["N", 0.3333, 0.5, 0.1306], ["N", 0.5, 0.8333, 0.1306], ["N", 0.5, 0.3333, 0.1306], ["N", 0.6667, 0.6667, 0.1306], ["N", 0.8333, 1.0, 0.1306], ["N", 0.6667, 0.1667, 0.1306], ["N", 0.8333, 0.5, 0.1306], ["N", 0.0, 0.8333, 0.1306], ["N", 1.0, 0.3333, 0.1306], ["Ga", 0.1667, 0.6667, 0.1744], ["Ga", 0.3333, 1.0, 0.1744], ["Ga", 0.1667, 0.1667, 0.1744], ["Ga", 0.3333, 0.5, 0.1744], ["Ga", 0.5, 0.8333, 0.1744], ["Ga", 0.5, 0.3333, 0.1744], ["Ga", 0.6667, 0.6667, 0.1744], ["Ga", 0.8333, 1.0, 0.1744], ["Ga", 0.6667, 0.1667, 0.1744], ["Ga", 0.8333, 0.5, 0.1744], ["Ga", 0.0, 0.8333, 0.1744], ["Ga", 1.0, 0.3333, 0.1744], ["N", 0.0, 0.5, 0.1887], ["N", 0.1667, 0.8333, 0.1887], ["N", 0.0, 0.0, 0.1887], ["N", 0.1667, 0.3333, 0.1887], ["N", 0.3333, 0.6667, 0.1887], ["N", 0.3333, 0.1667, 0.1887], ["N", 0.5, 0.5, 0.1887], ["N", 0.6667, 0.8333, 0.1887], ["N", 0.5, 0.0, 0.1887], ["N", 0.6667, 0.3333, 0.1887], ["N", 0.8333, 0.6667, 0.1887], ["N", 0.8333, 0.1667, 0.1887], ["Ga", 0.0, 0.5, 0.2325], ["Ga", 0.1667, 0.8333, 0.2325], ["Ga", 0.0, 0.0, 0.2325], ["Ga", 0.1667, 0.3333, 0.2325], ["Ga", 0.3333, 0.6667, 0.2325], ["Ga", 0.3333, 0.1667, 0.2325], ["Ga", 0.5, 0.5, 0.2325], ["Ga", 0.6667, 0.8333, 0.2325], ["Ga", 0.5, 0.0, 0.2325], ["Ga", 0.6667, 0.3333, 0.2325], ["Ga", 0.8333, 0.6667, 0.2325], ["Ga", 0.8333, 0.1667, 0.2325], ["N", 0.1667, 0.6667, 0.2469], ["N", 0.3333, 1.0, 0.2469], ["N", 0.1667, 0.1667, 0.2469], ["N", 0.3333, 0.5, 0.2469], ["N", 0.5, 0.8333, 0.2469], ["N", 0.5, 0.3333, 0.2469], ["N", 0.6667, 0.6667, 0.2469], ["N", 0.8333, 1.0, 0.2469], ["N", 0.6667, 0.1667, 0.2469], ["N", 0.8333, 0.5, 0.2469], ["N", 0.0, 0.8333, 0.2469], ["N", 1.0, 0.3333, 0.2469], ["H", 0.3333, 1.0, 0.2697], ["H", 0.1667, 0.1667, 0.2697], ["H", 0.3333, 0.5, 0.2697], ["H", 0.5, 0.8333, 0.2697], ["H", 0.6667, 0.6667, 0.2697], ["H", 0.6667, 0.1667, 0.2697], ["H", 0.8333, 0.5, 0.2697], ["H", 0.0, 0.8333, 0.2697], ["H", 1.0, 0.3333, 0.2697], ["O", 0.013, 0.519, 0.6702], ["Zr", 0.7248, 0.9032, 0.8757], ["O", 0.8776, 0.7067, 0.7288], ["O", 0.1748, 0.3452, 0.6728], ["O", 0.9366, 0.6475, 0.8506], ["N", 0.7456, 0.6469, 0.792], ["O", 0.5374, 0.7028, 0.8034], ["Ti", 0.6227, 0.1292, 0.9331], ["N", 0.0908, 0.5962, 0.7315], ["Zr", 0.9737, 0.1583, 0.7027], ["N", 0.2489, 0.2545, 0.8665], ["N", 0.8466, 0.8482, 0.9071], ["Ti", 0.0097, 0.854, 0.9274], ["O", 0.3211, 0.2677, 0.7286], ["N", 0.3177, 0.6523, 0.9551], ["N", 0.3521, 0.5222, 0.717], ["O", 0.3003, 0.3617, 0.8001], ["Ti", 0.8414, 0.4947, 0.9365], ["O", 0.7512, 0.3988, 0.8255], ["Zr", 0.4839, 0.7125, 0.7599], ["Zr", 0.5035, 0.6516, 0.9335], ["O", 0.2793, 0.5572, 0.7724], ["O", 0.3633, 0.8087, 0.7825], ["Ti", 0.6824, 0.0752, 0.753], ["O", 0.5168, 0.7834, 0.8931], ["Zr", 0.776, 0.6395, 0.8843], ["Zr", 0.2941, 0.8132, 0.9404], ["O", 0.463, 0.8143, 0.723], ["Zr", 0.1917, 0.4708, 0.8176], ["O", 0.9867, 0.974, 0.9594], ["N", 0.2588, 0.0881, 0.7831], ["Ti", 0.0484, 0.6179, 0.8796], ["N", 0.642, 0.7209, 0.7258], ["O", 0.1582, 0.3233, 0.9616], ["O", 0.6599, 0.8253, 0.9562], ["O", 0.819, 0.2318, 0.7738], ["O", 0.3827, 0.5496, 0.8453], ["O", 0.7096, 0.3528, 0.6687], ["O", 0.6603, 0.8108, 0.6691], ["O", 0.1778, 0.6025, 0.8485], ["Zr", 0.901, 0.5965, 0.8057], ["Zr", 0.7041, 0.1874, 0.6903], ["Ti", 0.5011, 0.6839, 0.6931], ["O", 0.0098, 0.4448, 0.8927], ["O", 0.3919, 0.8607, 0.8497], ["O", 0.307, 0.5261, 0.9018], ["Zr", 0.9272, 0.2386, 0.8712], ["N", 0.2409, 0.7615, 0.8958], ["Ti", 0.636, 0.2963, 0.867], ["O", 0.0701, 0.7644, 0.7822], ["O", 0.4877, 0.5078, 0.96], ["O", 0.5106, 0.1296, 0.898], ["O", 0.2075, 0.8816, 0.6702], ["N", 0.8408, 0.6767, 0.6704], ["Ti", 0.2773, 0.3998, 0.7503], ["Zr", 0.5039, 0.9507, 0.8121], ["O", 0.5477, 0.0986, 0.7231], ["O", 0.5276, 0.3269, 0.7858], ["Zr", 0.8674, 0.0389, 0.9362], ["Zr", 0.7534, 0.8435, 0.8085], ["O", 0.8049, 0.4566, 0.7679], ["Ti", 0.6878, 0.5937, 0.7468], ["O", 0.5238, 0.0232, 0.6673], ["O", 0.4948, 0.5223, 0.7625], ["O", 0.6758, 0.3027, 0.9543], ["N", 0.5526, 0.1085, 0.7805], ["N", 0.4805, 0.994, 0.9547], ["N", 0.7828, 0.0719, 0.7192], ["Ti", 0.1047, 0.0717, 0.875], ["O", 0.0313, 0.3127, 0.8331], ["Zr", 0.1665, 0.5236, 0.6978], ["O", 0.2696, 0.9739, 0.7266], ["Zr", 0.1762, 0.0281, 0.6915], ["N", 0.7305, 0.4291, 0.8952], ["N", 0.9284, 0.0518, 0.8632], ["O", 0.1894, 0.0076, 0.8464], ["Zr", 0.5308, 0.5151, 0.8091], ["N", 0.3382, 0.698, 0.674], ["O", 0.657, 0.4597, 0.7199], ["Ti", 0.6896, 0.3042, 0.7911], ["N", 0.3289, 0.2023, 0.6704], ["O", 0.7437, 0.2164, 0.8612], ["O", 0.8094, 0.6108, 0.9596], ["O", 0.7878, 0.134, 0.9605], ["N", 0.0855, 0.3341, 0.7347], ["Zr", 0.3795, 0.9008, 0.6976], ["N", 0.5145, 0.3927, 0.8475], ["Zr", 0.3312, 0.2015, 0.8258], ["Zr", 0.3306, 0.9827, 0.875], ["O", 0.6672, 0.9459, 0.8336], ["O", 0.5669, 0.5625, 0.8991], ["O", 0.9399, 0.9551, 0.7901], ["O", 0.6475, 0.9207, 0.7753], ["O", 0.487, 0.5196, 0.6689], ["Zr", 0.8534, 0.5385, 0.6994], ["N", 0.0456, 0.5162, 0.7905], ["O", 0.7315, 0.7445, 0.8494], ["O", 0.7237, 0.0497, 0.9067], ["O", 0.8435, 0.3505, 0.7176], ["N", 0.1642, 0.9796, 0.9047], ["Zr", 0.1304, 0.4345, 0.9324], ["N", 0.9887, 0.4805, 0.9546], ["O", 0.1398, 0.8272, 0.9601], ["N", 0.9918, 0.0065, 0.6719], ["O", 0.0091, 0.2185, 0.9135], ["N", 0.9586, 0.6708, 0.9096], ["Ti", 0.9599, 0.3983, 0.7527], ["Zr", 0.4176, 0.1578, 0.7547], ["Ti", 0.3503, 0.3628, 0.6896], ["O", 0.4583, 0.1172, 0.8387], ["Ti", 0.1718, 0.6735, 0.7694], ["O", 0.8654, 0.1891, 0.6667], ["Zr", 0.8284, 0.819, 0.6967], ["Ti", 0.4032, 0.4363, 0.8738], ["O", 0.03, 0.0103, 0.7261], ["Zr", 0.0776, 0.9419, 0.7659], ["Ti", 0.3447, 0.6914, 0.8735]]}, "structure_after_r2scan": {"lattice_angstrom": [[9.567, 5.524, 0.0], [-9.567, 5.524, 0.0], [0.0, 0.0, 44.676]], "sites_fractional": [["Ga", 0.0035, 0.508, 0.6285], ["Ga", 0.1726, 0.8428, 0.6283], ["Ga", 0.0008, 0.0053, 0.6294], ["Ga", 0.1699, 0.3385, 0.6286], ["Ga", 0.3359, 0.6763, 0.6306], ["Ga", 0.3379, 0.1765, 0.628], ["Ga", 0.5054, 0.509, 0.6268], ["Ga", 0.6693, 0.8364, 0.6277], ["Ga", 0.5064, 0.0075, 0.6254], ["Ga", 0.6758, 0.3442, 0.6279], ["Ga", 0.8389, 0.6735, 0.6293], ["Ga", 0.8424, 0.1739, 0.6256], ["N", 0.1711, 0.6754, 0.6144], ["N", 0.3393, 0.0095, 0.6135], ["N", 0.168, 0.1726, 0.6137], ["N", 0.3353, 0.5075, 0.6146], ["N", 0.503, 0.8375, 0.6137], ["N", 0.5069, 0.3416, 0.614], ["N", 0.6717, 0.672, 0.6131], ["N", 0.8346, 0.0029, 0.6134], ["N", 0.6741, 0.1753, 0.6132], ["N", 0.8398, 0.5085, 0.6132], ["N", 0.0059, 0.8411, 0.6141], ["N", 0.0078, 0.3433, 0.6135], ["Ga", 0.1675, 0.668, 0.5705], ["Ga", 0.3334, 0.0011, 0.5698], ["Ga", 0.1662, 0.1672, 0.5702], ["Ga", 0.333, 0.5011, 0.5705], ["Ga", 0.5, 0.8328, 0.57], ["Ga", 0.501, 0.3343, 0.5701], ["Ga", 0.6679, 0.6673, 0.5698], ["Ga", 0.8336, 0.9997, 0.5698], ["Ga", 0.6678, 0.1682, 0.5696], ["Ga", 0.8345, 0.5016, 0.57], ["Ga", 0.0007, 0.8342, 0.5705], ["Ga", 0.002, 0.3355, 0.5698], ["N", 0.0, 0.5, 0.5556], ["N", 0.1667, 0.8333, 0.5556], ["N", 0.0, 0.0, 0.5556], ["N", 0.1667, 0.3333, 0.5556], ["N", 0.3333, 0.6667, 0.5556], ["N", 0.3333, 0.1667, 0.5556], ["N", 0.5, 0.5, 0.5556], ["N", 0.6667, 0.8333, 0.5556], ["N", 0.5, 0.0, 0.5556], ["N", 0.6667, 0.3333, 0.5556], ["N", 0.8333, 0.6667, 0.5556], ["N", 0.8333, 0.1667, 0.5556], ["Ga", 0.0, 0.5, 0.5118], ["Ga", 0.1667, 0.8333, 0.5118], ["Ga", 0.0, 0.0, 0.5118], ["Ga", 0.1667, 0.3333, 0.5118], ["Ga", 0.3333, 0.6667, 0.5118], ["Ga", 0.3333, 0.1667, 0.5118], ["Ga", 0.5, 0.5, 0.5118], ["Ga", 0.6667, 0.8333, 0.5118], ["Ga", 0.5, 0.0, 0.5118], ["Ga", 0.6667, 0.3333, 0.5118], ["Ga", 0.8333, 0.6667, 0.5118], ["Ga", 0.8333, 0.1667, 0.5118], ["N", 0.1667, 0.6667, 0.4974], ["N", 0.3333, 1.0, 0.4974], ["N", 0.1667, 0.1667, 0.4974], ["N", 0.3333, 0.5, 0.4974], ["N", 0.5, 0.8333, 0.4974], ["N", 0.5, 0.3333, 0.4974], ["N", 0.6667, 0.6667, 0.4974], ["N", 0.8333, 1.0, 0.4974], ["N", 0.6667, 0.1667, 0.4974], ["N", 0.8333, 0.5, 0.4974], ["N", 0.0, 0.8333, 0.4974], ["N", 1.0, 0.3333, 0.4974], ["Ga", 0.1667, 0.6667, 0.4536], ["Ga", 0.3333, 1.0, 0.4536], ["Ga", 0.1667, 0.1667, 0.4536], ["Ga", 0.3333, 0.5, 0.4536], ["Ga", 0.5, 0.8333, 0.4536], ["Ga", 0.5, 0.3333, 0.4536], ["Ga", 0.6667, 0.6667, 0.4536], ["Ga", 0.8333, 1.0, 0.4536], ["Ga", 0.6667, 0.1667, 0.4536], ["Ga", 0.8333, 0.5, 0.4536], ["Ga", 0.0, 0.8333, 0.4536], ["Ga", 1.0, 0.3333, 0.4536], ["N", 0.0, 0.5, 0.4393], ["N", 0.1667, 0.8333, 0.4393], ["N", 0.0, 0.0, 0.4393], ["N", 0.1667, 0.3333, 0.4393], ["N", 0.3333, 0.6667, 0.4393], ["N", 0.3333, 0.1667, 0.4393], ["N", 0.5, 0.5, 0.4393], ["N", 0.6667, 0.8333, 0.4393], ["N", 0.5, 0.0, 0.4393], ["N", 0.6667, 0.3333, 0.4393], ["N", 0.8333, 0.6667, 0.4393], ["N", 0.8333, 0.1667, 0.4393], ["Ga", 0.0, 0.5, 0.3955], ["Ga", 0.1667, 0.8333, 0.3955], ["Ga", 0.0, 0.0, 0.3955], ["Ga", 0.1667, 0.3333, 0.3955], ["Ga", 0.3333, 0.6667, 0.3955], ["Ga", 0.3333, 0.1667, 0.3955], ["Ga", 0.5, 0.5, 0.3955], ["Ga", 0.6667, 0.8333, 0.3955], ["Ga", 0.5, 0.0, 0.3955], ["Ga", 0.6667, 0.3333, 0.3955], ["Ga", 0.8333, 0.6667, 0.3955], ["Ga", 0.8333, 0.1667, 0.3955], ["N", 0.1667, 0.6667, 0.3812], ["N", 0.3333, 1.0, 0.3812], ["N", 0.1667, 0.1667, 0.3812], ["N", 0.3333, 0.5, 0.3812], ["N", 0.5, 0.8333, 0.3812], ["N", 0.5, 0.3333, 0.3812], ["N", 0.6667, 0.6667, 0.3812], ["N", 0.8333, 1.0, 0.3812], ["N", 0.6667, 0.1667, 0.3812], ["N", 0.8333, 0.5, 0.3812], ["N", 0.0, 0.8333, 0.3812], ["N", 1.0, 0.3333, 0.3812], ["H", 0.3333, 1.0, 0.3583], ["H", 0.1667, 0.1667, 0.3583], ["H", 0.3333, 0.5, 0.3583], ["H", 0.5, 0.8333, 0.3583], ["H", 0.6667, 0.6667, 0.3583], ["H", 0.6667, 0.1667, 0.3583], ["H", 0.8333, 0.5, 0.3583], ["H", 0.0, 0.8333, 0.3583], ["H", 1.0, 0.3333, 0.3583], ["Ga", 0.9968, 0.4934, 0.9972], ["Ga", 0.1554, 0.8244, 0.0015], ["Ga", 0.9958, 0.9908, 0.0005], ["Ga", 0.164, 0.33, 0.0018], ["Ga", 0.3288, 0.6588, 0.998], ["Ga", 0.3311, 0.162, 0.0066], ["Ga", 0.4956, 0.4976, 0.9999], ["Ga", 0.663, 0.8283, 0.9982], ["Ga", 0.4984, 0.9945, 0.9983], ["Ga", 0.6668, 0.3254, 0.9971], ["Ga", 0.8254, 0.6546, 0.9998], ["Ga", 0.8271, 0.1628, 0.0015], ["N", 0.1626, 0.6607, 0.0139], ["N", 0.3289, 0.9931, 0.0141], ["N", 0.1628, 0.1594, 0.0147], ["N", 0.3304, 0.4965, 0.0154], ["N", 0.4965, 0.8284, 0.0135], ["N", 0.5007, 0.3298, 0.0128], ["N", 0.6643, 0.6632, 0.0142], ["N", 0.8307, 0.9953, 0.014], ["N", 0.6591, 0.1606, 0.0147], ["N", 0.829, 0.4899, 0.014], ["N", 0.9909, 0.824, 0.015], ["N", 0.9952, 0.3281, 0.0147], ["Ga", 0.1661, 0.6646, 0.0574], ["Ga", 0.3334, 0.9975, 0.0585], ["Ga", 0.1647, 0.166, 0.0589], ["Ga", 0.3334, 0.5009, 0.0582], ["Ga", 0.4996, 0.8323, 0.0571], ["Ga", 0.5028, 0.3352, 0.058], ["Ga", 0.6671, 0.6673, 0.0576], ["Ga", 0.8322, 0.9989, 0.0577], ["Ga", 0.6654, 0.1663, 0.0579], ["Ga", 0.8334, 0.4985, 0.0574], ["Ga", 0.9982, 0.8316, 0.0583], ["Ga", 0.9989, 0.3336, 0.0579], ["N", 0.0, 0.5, 0.0725], ["N", 0.1667, 0.8333, 0.0725], ["N", 0.0, 0.0, 0.0725], ["N", 0.1667, 0.3333, 0.0725], ["N", 0.3333, 0.6667, 0.0725], ["N", 0.3333, 0.1667, 0.0725], ["N", 0.5, 0.5, 0.0725], ["N", 0.6667, 0.8333, 0.0725], ["N", 0.5, 0.0, 0.0725], ["N", 0.6667, 0.3333, 0.0725], ["N", 0.8333, 0.6667, 0.0725], ["N", 0.8333, 0.1667, 0.0725], ["Ga", 0.0, 0.5, 0.1163], ["Ga", 0.1667, 0.8333, 0.1163], ["Ga", 0.0, 0.0, 0.1163], ["Ga", 0.1667, 0.3333, 0.1163], ["Ga", 0.3333, 0.6667, 0.1163], ["Ga", 0.3333, 0.1667, 0.1163], ["Ga", 0.5, 0.5, 0.1163], ["Ga", 0.6667, 0.8333, 0.1163], ["Ga", 0.5, 0.0, 0.1163], ["Ga", 0.6667, 0.3333, 0.1163], ["Ga", 0.8333, 0.6667, 0.1163], ["Ga", 0.8333, 0.1667, 0.1163], ["N", 0.1667, 0.6667, 0.1306], ["N", 0.3333, 1.0, 0.1306], ["N", 0.1667, 0.1667, 0.1306], ["N", 0.3333, 0.5, 0.1306], ["N", 0.5, 0.8333, 0.1306], ["N", 0.5, 0.3333, 0.1306], ["N", 0.6667, 0.6667, 0.1306], ["N", 0.8333, 1.0, 0.1306], ["N", 0.6667, 0.1667, 0.1306], ["N", 0.8333, 0.5, 0.1306], ["N", 0.0, 0.8333, 0.1306], ["N", 1.0, 0.3333, 0.1306], ["Ga", 0.1667, 0.6667, 0.1744], ["Ga", 0.3333, 1.0, 0.1744], ["Ga", 0.1667, 0.1667, 0.1744], ["Ga", 0.3333, 0.5, 0.1744], ["Ga", 0.5, 0.8333, 0.1744], ["Ga", 0.5, 0.3333, 0.1744], ["Ga", 0.6667, 0.6667, 0.1744], ["Ga", 0.8333, 1.0, 0.1744], ["Ga", 0.6667, 0.1667, 0.1744], ["Ga", 0.8333, 0.5, 0.1744], ["Ga", 0.0, 0.8333, 0.1744], ["Ga", 1.0, 0.3333, 0.1744], ["N", 0.0, 0.5, 0.1887], ["N", 0.1667, 0.8333, 0.1887], ["N", 0.0, 0.0, 0.1887], ["N", 0.1667, 0.3333, 0.1887], ["N", 0.3333, 0.6667, 0.1887], ["N", 0.3333, 0.1667, 0.1887], ["N", 0.5, 0.5, 0.1887], ["N", 0.6667, 0.8333, 0.1887], ["N", 0.5, 0.0, 0.1887], ["N", 0.6667, 0.3333, 0.1887], ["N", 0.8333, 0.6667, 0.1887], ["N", 0.8333, 0.1667, 0.1887], ["Ga", 0.0, 0.5, 0.2325], ["Ga", 0.1667, 0.8333, 0.2325], ["Ga", 0.0, 0.0, 0.2325], ["Ga", 0.1667, 0.3333, 0.2325], ["Ga", 0.3333, 0.6667, 0.2325], ["Ga", 0.3333, 0.1667, 0.2325], ["Ga", 0.5, 0.5, 0.2325], ["Ga", 0.6667, 0.8333, 0.2325], ["Ga", 0.5, 0.0, 0.2325], ["Ga", 0.6667, 0.3333, 0.2325], ["Ga", 0.8333, 0.6667, 0.2325], ["Ga", 0.8333, 0.1667, 0.2325], ["N", 0.1667, 0.6667, 0.2469], ["N", 0.3333, 1.0, 0.2469], ["N", 0.1667, 0.1667, 0.2469], ["N", 0.3333, 0.5, 0.2469], ["N", 0.5, 0.8333, 0.2469], ["N", 0.5, 0.3333, 0.2469], ["N", 0.6667, 0.6667, 0.2469], ["N", 0.8333, 1.0, 0.2469], ["N", 0.6667, 0.1667, 0.2469], ["N", 0.8333, 0.5, 0.2469], ["N", 0.0, 0.8333, 0.2469], ["N", 1.0, 0.3333, 0.2469], ["H", 0.3333, 1.0, 0.2697], ["H", 0.1667, 0.1667, 0.2697], ["H", 0.3333, 0.5, 0.2697], ["H", 0.5, 0.8333, 0.2697], ["H", 0.6667, 0.6667, 0.2697], ["H", 0.6667, 0.1667, 0.2697], ["H", 0.8333, 0.5, 0.2697], ["H", 0.0, 0.8333, 0.2697], ["H", 1.0, 0.3333, 0.2697], ["O", 0.0154, 0.5185, 0.67], ["Zr", 0.7271, 0.9011, 0.8756], ["O", 0.8779, 0.7073, 0.7296], ["O", 0.176, 0.3466, 0.6726], ["O", 0.9344, 0.6419, 0.8503], ["N", 0.7427, 0.6434, 0.792], ["O", 0.5345, 0.7004, 0.8033], ["Ti", 0.6238, 0.1305, 0.9331], ["N", 0.088, 0.5944, 0.7312], ["Zr", 0.9722, 0.1566, 0.7028], ["N", 0.2487, 0.2498, 0.867], ["N", 0.8444, 0.8442, 0.9073], ["Ti", 0.0063, 0.8487, 0.927], ["O", 0.3177, 0.2637, 0.7278], ["N", 0.3221, 0.6572, 0.955], ["N", 0.3522, 0.5197, 0.7168], ["O", 0.3002, 0.3592, 0.8005], ["Ti", 0.8455, 0.4965, 0.9363], ["O", 0.7492, 0.3933, 0.8256], ["Zr", 0.4809, 0.7075, 0.7596], ["Zr", 0.5065, 0.6537, 0.9332], ["O", 0.2775, 0.5522, 0.772], ["O", 0.3605, 0.8032, 0.7826], ["Ti", 0.6821, 0.0715, 0.7532], ["O", 0.5179, 0.783, 0.8932], ["Zr", 0.7729, 0.6331, 0.8836], ["Zr", 0.2974, 0.8164, 0.9398], ["O", 0.4602, 0.8096, 0.7229], ["Zr", 0.1929, 0.4688, 0.8176], ["O", 0.9862, 0.9734, 0.9592], ["N", 0.2565, 0.0822, 0.783], ["Ti", 0.0503, 0.6171, 0.8789], ["N", 0.6403, 0.7181, 0.7257], ["O", 0.163, 0.3267, 0.9618], ["O", 0.6616, 0.8273, 0.9566], ["O", 0.818, 0.2297, 0.7738], ["O", 0.3826, 0.5454, 0.8456], ["O", 0.7103, 0.3519, 0.6686], ["O", 0.6613, 0.809, 0.6692], ["O", 0.1796, 0.6018, 0.8483], ["Zr", 0.8982, 0.5924, 0.8054], ["Zr", 0.7039, 0.1874, 0.6904], ["Ti", 0.5011, 0.6829, 0.6934], ["O", 0.011, 0.4458, 0.8926], ["O", 0.3925, 0.8595, 0.8496], ["O", 0.3091, 0.526, 0.9023], ["Zr", 0.9276, 0.2372, 0.8713], ["N", 0.2414, 0.7588, 0.8957], ["Ti", 0.6357, 0.2923, 0.8668], ["O", 0.0667, 0.7599, 0.7822], ["O", 0.4909, 0.5108, 0.96], ["O", 0.5085, 0.1233, 0.8985], ["O", 0.2093, 0.8842, 0.67], ["N", 0.8439, 0.6769, 0.671], ["Ti", 0.2777, 0.3971, 0.75], ["Zr", 0.5035, 0.9442, 0.8119], ["O", 0.5479, 0.0951, 0.7228], ["O", 0.5234, 0.3205, 0.7867], ["Zr", 0.8652, 0.0368, 0.9364], ["Zr", 0.7522, 0.8399, 0.8083], ["O", 0.8017, 0.4531, 0.7682], ["Ti", 0.6869, 0.5919, 0.747], ["O", 0.5264, 0.0219, 0.667], ["O", 0.4941, 0.5182, 0.7623], ["O", 0.6779, 0.3036, 0.9548], ["N", 0.552, 0.1038, 0.7804], ["N", 0.4831, 0.996, 0.9552], ["N", 0.782, 0.0681, 0.7189], ["Ti", 0.1025, 0.0657, 0.8743], ["O", 0.0326, 0.3138, 0.8334], ["Zr", 0.1673, 0.5234, 0.6975], ["O", 0.2704, 0.9713, 0.7266], ["Zr", 0.1782, 0.0294, 0.6921], ["N", 0.7288, 0.4241, 0.8954], ["N", 0.9284, 0.0528, 0.8626], ["O", 0.1888, 0.005, 0.8455], ["Zr", 0.5276, 0.512, 0.8093], ["N", 0.3399, 0.6986, 0.6738], ["O", 0.6599, 0.4587, 0.7201], ["Ti", 0.688, 0.2999, 0.7911], ["N", 0.3292, 0.2017, 0.67], ["O", 0.7432, 0.212, 0.8614], ["O", 0.8161, 0.6153, 0.9595], ["O", 0.7888, 0.1336, 0.9609], ["N", 0.0853, 0.3324, 0.7351], ["Zr", 0.3815, 0.9011, 0.6975], ["N", 0.5156, 0.3922, 0.8478], ["Zr", 0.3319, 0.1986, 0.8252], ["Zr", 0.3293, 0.981, 0.8743], ["O", 0.6662, 0.941, 0.8335], ["O", 0.5682, 0.5629, 0.8992], ["O", 0.9393, 0.954, 0.7903], ["O", 0.6475, 0.917, 0.7749], ["O", 0.488, 0.519, 0.6688], ["Zr", 0.8571, 0.5396, 0.7006], ["N", 0.0442, 0.5123, 0.7901], ["O", 0.7305, 0.7414, 0.8494], ["O", 0.7245, 0.0468, 0.9069], ["O", 0.8454, 0.3499, 0.7173], ["N", 0.1609, 0.9728, 0.904], ["Zr", 0.1309, 0.4318, 0.9318], ["N", 0.9903, 0.4792, 0.9547], ["O", 0.1433, 0.8271, 0.9601], ["N", 0.9933, 0.0051, 0.672], ["O", 0.0075, 0.22, 0.9142], ["N", 0.9565, 0.6671, 0.9092], ["Ti", 0.9594, 0.3935, 0.7528], ["Zr", 0.4171, 0.1533, 0.7553], ["Ti", 0.352, 0.3624, 0.6893], ["O", 0.4591, 0.1174, 0.8391], ["Ti", 0.1689, 0.6709, 0.7692], ["O", 0.8651, 0.1885, 0.6668], ["Zr", 0.8282, 0.8185, 0.697], ["Ti", 0.4034, 0.4325, 0.8741], ["O", 0.0273, 0.008, 0.7261], ["Zr", 0.0728, 0.937, 0.7658], ["Ti", 0.3464, 0.6898, 0.8734]]}, "definitions": "The barrier for holes is the channel's valence edge less the insulator's, and that for electrons is the insulator's conduction edge less the channel's. By our own rule, the glass's valence edge passes over one filled level for every 20 anions, which in oxides usually puts it 0.2 to 0.7 eV under the highest, and with nitrogen can put it further. Its conduction edge passes over up to as many empty levels that are spread over fewer than ten atoms.", "run_times": ["r²SCAN and HSE06 on the channel's crystal (4 atoms): 11 s on 16 vCPUs (Intel Xeon).", "melt, quench and vibrations of the glass with PET-MAD, 6 runs (104 atoms): 2,060 to 2,175 s each on 4 vCPUs (AMD EPYC).", "r²SCAN relaxation of the glass in the DFT code, 6 runs (104 atoms): 117 to 551 s each on 16 vCPUs (AMD EPYC, Intel Xeon).", "levels of the glass in the DFT code, once with HSE06 and twice with dielectric-dependent PBE0, 6 runs (104 atoms): 283 to 658 s each on 16 vCPUs (AMD EPYC, Intel Xeon).", "melt and quench of the insulator on the channel with PET-MAD, 10 runs (285 atoms): 1,115 to 1,453 s each on 16 vCPUs (AMD EPYC, Intel Xeon).", "r²SCAN relaxation of the stack in the DFT code, 10 runs (375 atoms): 290 to 982 s each on 16 vCPUs (AMD EPYC, Intel Xeon)."]}